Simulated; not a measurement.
{"formula": "FeRh3Pt12", "space_group": "P4/mmm", "property": "plasma frequency and Fermi velocity", "method": {"name": "r²SCAN", "program": "The DFT code and BoltzTraP2 26.3.1", "known_error": "In our tests on 28 metals, its plasma frequencies missed the measured ones by 13% in the median and were mostly too high, most of all in the magnets Fe and FeSn, at 1.7 and 2.6 times the measured."}, "notes": ["BoltzTraP2 interpolated the bands from 10584 irreducible k-points. The sums over the Fermi surface are at 300 K, without spin–orbit coupling. The plasma frequency is Drude's, unscreened. All electrons are taken to have one mean free path λ, which isn't calculated. Correlations that make electrons heavier are left out.", "These are the figures of the magnetic order that is given, and can change much with that order.", "The remaining notes are on the crystal's structure and ground state.", "r²SCAN puts the magnetic metals Cr, Fe and Co too low in energy beside many of their compounds, so one that has been made can seem unstable, most of all where that element is among its competing phases.", "r²SCAN can give a metal moments that are too large, or that the real one lacks, and can choose the wrong order."], "caution": "The crystal's structure or ground state is in some doubt; see the notes after the results.", "structure": {"cell": {"a": 3.905, "c": 15.616}, "sites": [["Fe", "1a", 0, 0, 0], ["Rh", "1b", 0, 0, 0.5], ["Rh", "2g", 0, 0, 0.2514], ["Pt", "1c", 0.5, 0.5, 0], ["Pt", "1d", 0.5, 0.5, 0.5], ["Pt", "2h", 0.5, 0.5, 0.248], ["Pt", "4i", 0, 0.5, 0.122], ["Pt", "4i", 0, 0.5, 0.3747]], "relaxed_in": "r²SCAN", "starting_structure": "a calculated one from the Alexandria database"}, "values": {"plasma_frequency_eV": 5.37, "rms_fermi_velocity_1e5_m_per_s": 3.71, "resistivity_times_mean_free_path_1e-16_ohm_m2": 7.53, "lowest_plasma_frequency_eV": 4.47, "highest_plasma_frequency_eV": 5.77, "resistivity_times_mean_free_path_along_best_axis_1e-16_ohm_m2": 6.65, "resistivity_times_mean_free_path_along_worst_axis_1e-16_ohm_m2": 10.2, "spin_polarisation_of_current_percent": 12}, "ground_state": {"method": "r²SCAN", "program": "dft", "energy_above_hull_meV_per_atom": 21, "magnetic_order": "ferromagnetic"}, "notes_on_the_results": {"notes": ["The plasma frequency is 5.77 eV in the ab plane and 4.47 along c, with a root mean square of 5.37.", "The resistivity times λ is 6.65 × 10⁻¹⁶ Ω m² in the ab plane and 10.2 along c, with a harmonic mean of 7.53.", "The mean plasma frequency is 4.02 eV for the majority spin and 3.57 eV for the minority spin, which add in squares. In these sums the two spins have 0.53 and 0.67 states per eV and atom, with root-mean-square velocities of 4.18 and 3.29 × 10⁵ m/s. With one relaxation time, the current's spin polarisation is 12%, in favour of the majority spin.", "The remaining notes are on the crystal's structure and ground state.", "The ground state leaves out spin–orbit coupling, which is strong on Rh, and can change or remove the moments, and with them the order and any gap.", "A further run with spin–orbit coupling ended with markedly other moments than the ground state's, which may or may not be the coupling's doing."]}, "run_times": {"this_property": ["r²SCAN single point with band energies, 80 runs (16 atoms, 1,152 k-points, spin-polarised): from 54 s (bands at 160 k-points) to 5.3 min (bands at 258 k-points) on 16 vCPUs, summing to 3.5 h.", "BoltzTraP2, band interpolation and Boltzmann transport, 5 runs (16 atoms): from 9 s (39 bands, 44 irreducible k-points) to 43 s (41 bands, 1,467 irreducible k-points) on 4 vCPUs, summing to 1.8 min.", "BoltzTraP2, band interpolation and Boltzmann transport, 2 runs (16 atoms, 41 bands): 95 s (3,900 irreducible k-points) and 9.7 min (10,584 irreducible k-points) on 32 vCPUs.", "Together these used 61 vCPU-hours."]}}